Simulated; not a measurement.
{"formula": "Eu3MgTa2O9", "space_group": "P-3m1", "property": "band gap", "method": {"name": "HSE06, without phonons or spin–orbit coupling", "program": "our DFT code", "known_error": "In our tests on three rock-salt chalcogenides of divalent europium, HSE06's gap was 1 to 1.5 eV narrower than the measured one, and we have no test on its other compounds."}, "notes": ["With divalent europium this gap depends on the code: VASP's is usually about 0.3 eV narrower than our DFT code's.", "HSE06 with spin–orbit coupling isn't set up here for magnets.", "Spin–orbit coupling, which is left out, may change this gap.", "The remaining notes are on the crystal's structure and ground state.", "r²SCAN can make the volume of a compound of divalent Eu 5% too small.", "r²SCAN puts europium's filled 4f states too high, so the real gap may be much wider than r²SCAN's.", "r²SCAN can choose the wrong magnetic order, or give one to a crystal that really has none."], "caution": "The crystal's structure or ground state is in some doubt; see the notes after the results.", "values": {"band_gap_eV": 2.01, "gap_type": "direct", "valence_top_at": "Γ", "conduction_bottom_at": "Γ", "least_direct_gap_eV": 2.01, "band_gap_with_spin_orbit_eV": null}, "structure": {"cell": {"a": 5.643, "c": 6.938}, "sites": [["Eu", "1a", 0, 0, 0], ["Eu", "2d", "1/3", "2/3", 0.3408], ["Mg", "1b", 0, 0, 0.5], ["Ta", "2d", "1/3", "2/3", 0.8218], ["O", "3e", 0.5, 0, 0], ["O", "6i", 0.1687, 0.8313, 0.671]], "relaxed_in": "r²SCAN", "starting_structure": "a calculated one from the Open Quantum Materials Database"}, "ground_state": {"method": "r²SCAN", "program": "our DFT code", "energy_above_hull_meV_per_atom": 4, "band_gap_eV": 0.25, "band_gap_with_spin_orbit_eV": 0.0, "magnetic_order": "ferromagnetic"}, "notes_on_the_results": {"notes": ["Both edges belong to the majority spin.", "The remaining notes are on the crystal's structure and ground state.", "Going by its formulas, the lowest mixture of competing phases holds more trivalent Eu than the crystal does. r²SCAN binds that ion too weakly, and so puts the crystal too low against that mixture."]}, "run_times": {"this_property": ["Our DFT code, HSE06 single point with band energies (15 atoms, 36 k-points, bands at 3 k-points, spin-polarised): 44 s on 16 vCPUs (Intel Xeon)."]}}